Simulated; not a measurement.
{"material": "amorphous Ga₄₂Ge₃₀W₂₀In₈ oxide", "nominal_atomic_percent": {"Ga": 14.24, "Ge": 10.17, "In": 2.71, "O": 66.1, "W": 6.78}, "how_its_cells_were_made": "The learned potential PET-MAD-S 1.6 cooled 6 melts of about 102 atoms (starting temperature 3200 to 3600 K) at 70 to 79 K/ps, with its pressure corrected to DFT's, to 45% of their starting temperature, and then to 300 K in a few ps. VASP, in r²SCAN+rVV10 without spin, then relaxed each glass's atoms and volume at 0 K. Springs kept the hot anions from pairing. So fast a quench leaves more disorder than a real glass has, and the composition may really crystallise or unmix.", "cell": "Number 1 of 5. One cell's values scatter about the glass's.", "atoms_in_the_cell": {"Ga": 15, "Ge": 10, "In": 3, "O": 68, "W": 7}, "structure": {"method": "A learned potential's quench, last relaxed in r²SCAN+rVV10 by our DFT code.", "cubic_cell_side_angstrom": 11.158, "positions_angstrom": {"Ga": [[8.57, 3.97, 4.86], [11.16, 10.3, 8.62], [6.49, 0.68, 4.33], [7.4, 0.85, 0.95], [3.29, 0.55, 10.79], [7.85, 4.67, 7.62], [11.06, 10.2, 3.97], [1.36, 0.95, 6.08], [0.9, 7.07, 7.47], [4.67, 2.64, 1.39], [10.23, 4.16, 1.8], [7.08, 4.05, 1.61], [5.94, 9.31, 10.09], [3.57, 6.46, 4.23], [10.12, 2.2, 7.55]], "Ge": [[1.53, 6.38, 1.72], [1.54, 6.13, 9.8], [9.29, 1.52, 3.43], [4.0, 2.53, 4.44], [3.27, 10.15, 8.19], [5.59, 4.28, 9.67], [2.34, 9.01, 5.51], [8.66, 2.94, 10.26], [6.76, 6.25, 3.36], [5.48, 5.04, 5.98]], "In": [[4.52, 7.02, 8.21], [4.66, 6.37, 0.8], [4.1, 2.11, 7.72]], "O": [[4.23, 3.39, 3.0], [4.2, 0.96, 1.06], [2.49, 6.55, 8.37], [6.61, 10.4, 8.67], [8.84, 0.81, 7.74], [8.9, 3.41, 6.7], [6.98, 10.74, 5.81], [7.19, 8.04, 9.34], [7.87, 1.91, 4.45], [4.75, 0.99, 4.62], [7.26, 5.1, 5.86], [6.54, 2.23, 1.85], [0.69, 7.98, 1.07], [6.57, 10.67, 2.94], [1.48, 10.51, 4.99], [4.44, 3.02, 9.48], [5.53, 4.04, 0.38], [4.41, 6.43, 6.26], [11.12, 2.62, 0.96], [8.96, 0.72, 1.95], [7.43, 3.98, 9.42], [2.32, 2.36, 5.02], [9.88, 3.22, 3.42], [4.4, 8.87, 9.09], [10.34, 0.61, 4.49], [0.29, 2.67, 6.22], [2.46, 10.1, 0.26], [3.61, 9.21, 6.7], [8.72, 3.84, 0.65], [10.1, 2.92, 9.29], [0.15, 0.61, 7.54], [0.67, 6.59, 3.27], [2.45, 5.04, 4.86], [8.14, 8.64, 1.79], [9.56, 5.91, 2.21], [10.26, 8.61, 4.01], [5.85, 4.91, 7.84], [8.11, 7.13, 4.04], [5.8, 7.91, 3.07], [8.84, 6.12, 8.2], [1.77, 1.56, 10.3], [0.45, 10.57, 2.21], [6.17, 1.78, 7.43], [5.27, 5.62, 4.19], [0.64, 4.97, 1.1], [9.93, 5.48, 4.93], [10.9, 10.34, 10.54], [0.13, 6.99, 9.16], [9.35, 7.36, 10.85], [2.89, 0.57, 7.09], [7.51, 4.52, 3.39], [1.68, 9.58, 8.68], [6.57, 5.93, 1.62], [6.58, 10.42, 0.35], [9.77, 9.07, 8.39], [4.75, 3.41, 5.84], [5.01, 5.96, 9.95], [4.1, 0.22, 9.21], [0.91, 8.2, 6.14], [0.54, 5.34, 6.84], [3.21, 6.24, 2.35], [3.0, 8.19, 4.18], [5.4, 8.35, 0.52], [1.26, 4.39, 9.74], [2.46, 6.54, 0.05], [2.64, 3.74, 7.42], [7.87, 1.43, 10.44], [2.8, 3.4, 0.82]], "W": [[1.55, 4.08, 6.11], [6.53, 9.14, 1.93], [0.79, 9.72, 0.69], [9.96, 6.78, 3.72], [1.34, 3.13, 11.08], [7.18, 0.33, 7.43], [8.95, 7.62, 9.22]]}}, "density": {"method": "The volume that VASP's r²SCAN+rVV10 gave after the learned potential's quench.", "known_error": "It was 4% from the measured density (root mean square) in 45 oxide glasses and dense films.", "g_per_cm3": 5.37}, "thermal_conductivity": {"method": "Calculated by the harmonic theory of Allen and Feldman, in r²SCAN+rVV10 without spin, by our plane-wave PAW DFT code. That relaxed the cell's atoms again at its volume, to 0.003 eV/Å, and found its force constants by perturbation theory, at 500 eV and Γ. They were interpolated to 4×4×4 wavevectors, with the long-ranged forces of the Born charges. A mode's diffusivity sums its couplings to the others by the heat flux, and we gave that sum's delta function a Gaussian's standard deviation of 1.1 meV, which is four spacings of the lower half of the modes. The modes have Bose–Einstein statistics, and the structure is frozen at every temperature. Anharmonicity, the long free paths of sound waves, any electrons' heat and a film's interfaces are left out.", "known_error": "It usually reads low, and it failed its check on films. For about 55 bulk oxide glasses at room temperature, it gave a median 0.8 of the measured value, and 0.65 to 1.1 for eight in ten. About a quarter of those were measured as diffusivities, which we multiplied by our own heat capacities. For 19 oxide and nitride films the median was 0.8 too, but that range was 0.5 to 1.6, and it predicted the changes between one laboratory's films no better than assuming none. In–Zn and In–Ga–Zn oxides read 0.45 to 0.75, and no oxide of Hf or Zr could be checked. Other temperatures are nearly unchecked, and the cold values can be much lower still, as Si₃N₄'s was at 100 K.", "at_300_k_w_per_m_k": 0.643, "along_x_y_and_z_at_300_k_w_per_m_k": [0.599, 0.631, 0.698], "by_temperature_w_per_m_k": {"100 K": 0.372, "150 K": 0.483, "200 K": 0.556, "250 K": 0.606, "300 K": 0.643, "400 K": 0.69, "500 K": 0.717, "600 K": 0.734}}, "dielectric_response": {"method": "Perturbation theory in r²SCAN+rVV10 by our DFT code, on a shifted 2×2×2 mesh, with the ions' part from the harmonic modes at Γ. One soft mode can dominate that part in a cell.", "known_error": "These weren't themselves checked against measurements. In 356 oxide cells both constants were a median 2% above those of a method in VASP, whose static constant erred by about 25% against measured oxides. That one was 1.6 to 1.8 times too high for five of nine films with much La or Zr, and only 0.4 to 0.6 of the four highest measured constants, those of Nb₂O₅, SrTa₂O₆, LaLuO₃ and a bismuth borate.", "electronic_dielectric_constant": 3.4, "static_dielectric_constant": 9.92, "mean_born_charges_e": {"Ga": 3.23, "Ge": 3.52, "In": 3.39, "O": -1.85, "W": 4.6}}, "notes_on_the_results": {"remarks": ["One melt gave no relaxation. The relaxation stalled."]}, "run_times": ["r²SCAN+rVV10 relaxation, perturbation theory with a field and Allen–Feldman sums in our DFT code (103 atoms): 691 s on 16 vCPUs (AMD EPYC)."]}